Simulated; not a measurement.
{"material": "amorphous SiO₂/largely crystalline HfO₂ with an oxide layer of 50% Ca and 50% Pr", "family": "dipole layers between amorphous silica and largely crystalline hafnia", "design": {"dopant": "Pr", "codopant": "Ca", "share": 50}, "added_cations_1e14_per_cm2": {"Ca": 3.63, "Pr": 3.63}, "method": "Learned potentials made this structure. NEP89 quenched the two films, and PET-MAD relaxed them, and then, with every mass set to 25 u, melted the middle of the stack at 5000 K, held it at 3200 K for 4.5 ps, cooled it to 1400 K in 9 ps and then to 100 K, and relaxed it. r²SCAN in our DFT code at 500 eV (PAW, Γ point, dipole correction) then relaxed it for up to 12 steps, towards 0.12 eV/Å. Atoms tagged 0 stayed where the potentials put them, and those tagged 2 moved as one body. The undoped stacks' and crystalline oxides' values were calculated beforehand in our DFT code, with the same PAW files. A threshold shift is the vacuum step of a blank, which is the same stack with a layer of HfO₂, less this stack's. The learned potential is poor for open 4f shells, so it melted La in place of Pr, and only the DFT relaxation tells the two apart. There Pr is trivalent, with its 4f electrons held in the core, so their levels are left out of the gap.", "check_against_measurements": "This method missed its check: for six elements, differences between mean shifts were 0.32 V off, where 0.25 was allowed and predicting no change gives 0.44. That supports a large change's direction, and not its size. The other quantities are unchecked. No measured shift was compared for Ca. No measured shift was compared for Pr.", "limits": "There is no silicon channel, gate metal or fixed charge, and the layer was put at the interface by hand. The potentials have no explicit long-range electrostatics. PET-MAD's energies favour large dipoles more than r²SCAN's do, so it probably exaggerates differences between layers. The slab's free faces can set its gap. The melt's height is fixed by an assumed volume for each oxide, which the added thickness mostly repeats.", "note": "This is one small glass. Its step scatters from glass to glass by 0.6 to 1.2 V, depending on the layer, so only the mean of many is a prediction. A state's shares are as our DFT code divides it among the atoms, and another division would give other shares.", "caution": "Some of these results are doubtful; see the notes after them.", "zero_of_the_shifts": "The blank only adds HfO₂ to HfO₂, which should shift nothing, yet its vacuum step lies 0.26 ± 0.05 V from that of the stack with no layer, for an unknown cause. So the zero of these shifts is unsure by about that much, and those from the blank were mostly more negative than the measured ones.", "threshold_shift_of_all_cells_V": {"mean": -0.807, "standard_error": 0.086, "cells": 125, "mean_from_the_stack_with_no_layer": -0.549}, "r2SCAN": {"vacuum_step_hafnia_less_silica_eV": -0.732, "slab_gap_eV": 3.883, "highest_filled_state_shares": {"O": 0.94, "Si": 0.01, "Hf": 0.01, "Pr": 0.03, "Ca": 0.0}, "lowest_empty_state_shares": {"O": 0.39, "Si": 0.0, "Hf": 0.6, "Pr": 0.0, "Ca": 0.0}, "threshold_shift_V": -0.042, "largest_force_left_eV_per_angstrom": 0.092, "dopants": {"Ca": {"effective_coordination_number": 4.31, "oxygen_bond_angstrom": 2.303, "share_of_its_oxygens_on_Si": 0.56, "share_of_its_oxygens_on_Hf": 0.38}, "Pr": {"effective_coordination_number": 5.53, "oxygen_bond_angstrom": 2.399, "share_of_its_oxygens_on_Si": 0.33, "share_of_its_oxygens_on_Hf": 0.62}}, "Si_O_Si_bridges": 43, "oxygens_on_one_Si": 10, "O_O_bonds": 0}, "structure_from_the_learned_potentials": {"cell_angstrom": [10.5, 10.5, 29.0], "elements": "O O O O O O Si O O O O Si O Si O O O O O O Si Si O O O Si O O Si Si O O Si O O O Si Si O O O Si O Si O Si O O O O O Si Si Si O O Si Si O Si O Si O Si O O O Si O O O Si O O O Hf O O O Hf Hf Hf O O O Hf Hf O O O O O O O O O O O Hf O O Hf O Hf O Hf O O Hf Hf O O Hf O O Hf Hf Hf O O O O O Hf Hf Hf O O O O O O Hf O O O Hf Hf O O Hf Hf O O O Pr Pr O O Pr Pr Ca O O Ca O Ca O O Ca O O", "tags": "100011010110110101000100011010111101001101001011100110001101101100100010121122221211212212122221111112212112212121122112222121111212211211122212111111111111111111", "positions_angstrom": [[0.11, 5.185, 12.8], [0.661, 9.747, 8.092], [6.392, 0.08, 5.827], [7.056, 6.276, 7.717], [10.495, 1.337, 12.74], [6.688, 4.363, 9.667], [3.548, 4.322, 8.339], [2.546, 1.661, 12.126], [1.014, 5.761, 5.469], [8.665, 0.024, 10.96], [1.278, 3.172, 14.183], [2.032, 4.522, 5.768], [3.832, 6.858, 11.554], [6.243, 9.188, 9.753], [0.21, 8.219, 5.974], [8.447, 1.961, 9.321], [8.786, 9.761, 6.817], [3.642, 5.346, 9.548], [6.623, 9.384, 8.241], [3.448, 2.837, 8.986], [7.683, 5.137, 8.648], [3.66, 8.288, 10.803], [4.848, 4.446, 7.369], [6.923, 8.059, 5.891], [3.56, 4.6, 5.116], [10.134, 6.602, 9.455], [4.963, 4.203, 11.557], [0.083, 6.417, 7.88], [1.637, 9.993, 9.375], [8.781, 2.547, 7.841], [7.302, 8.382, 10.648], [2.484, 4.727, 11.939], [3.996, 9.57, 13.525], [2.215, 8.638, 10.119], [0.452, 0.403, 5.714], [0.627, 3.167, 10.957], [10.4, 6.648, 6.27], [6.131, 1.59, 6.394], [0.742, 5.771, 10.287], [9.052, 3.115, 14.307], [1.228, 3.154, 5.319], [0.873, 4.694, 11.514], [7.602, 1.926, 6.954], [0.953, 1.858, 6.28], [9.852, 8.137, 10.004], [5.069, 4.354, 5.763], [8.721, 5.853, 9.651], [4.824, 8.444, 9.7], [6.905, 2.367, 11.397], [2.431, 1.623, 6.889], [10.278, 2.245, 7.334], [1.068, 1.69, 11.541], [7.64, 1.177, 10.483], [3.51, 1.493, 8.082], [5.62, 2.829, 5.442], [5.017, 1.381, 7.548], [10.396, 2.29, 14.101], [6.622, 4.06, 11.287], [8.871, 6.285, 5.784], [3.775, 5.273, 11.16], [0.916, 0.53, 10.376], [7.275, 6.494, 6.125], [7.397, 4.862, 12.362], [8.819, 8.858, 11.105], [2.263, 4.556, 7.38], [8.531, 4.134, 7.709], [6.232, 0.29, 10.244], [10.399, 9.663, 6.646], [6.222, 5.468, 5.37], [3.064, 0.186, 8.891], [4.727, 8.365, 14.28], [7.186, 9.444, 6.706], [0.601, 1.289, 20.292], [4.069, 10.219, 23.872], [4.897, 9.194, 17.218], [9.29, 7.686, 19.713], [9.305, 2.573, 21.87], [7.565, 7.779, 23.826], [7.571, 10.222, 23.874], [5.816, 3.82, 23.454], [5.992, 2.4, 19.592], [7.568, 1.162, 22.349], [9.866, 9.433, 16.638], [7.628, 1.057, 16.05], [4.066, 2.526, 23.821], [7.995, 9.931, 17.032], [4.071, 6.406, 22.348], [9.318, 0.042, 22.06], [4.288, 1.699, 16.37], [4.065, 4.97, 23.88], [4.133, 6.066, 16.255], [2.311, 2.566, 21.869], [0.571, 4.966, 23.884], [9.313, 7.82, 21.869], [5.82, 0.043, 22.057], [5.512, 4.225, 18.691], [0.526, 9.024, 19.242], [0.253, 3.716, 19.464], [2.122, 2.655, 19.747], [9.333, 6.239, 18.284], [0.532, 4.548, 16.588], [5.82, 9.072, 23.446], [5.814, 2.57, 21.866], [2.26, 7.973, 19.743], [7.566, 4.971, 23.884], [9.334, 2.251, 19.764], [7.587, 1.345, 20.333], [0.561, 2.524, 23.825], [9.315, 3.821, 23.459], [7.407, 5.318, 18.168], [5.82, 5.291, 22.064], [2.271, 10.06, 16.717], [7.568, 6.41, 22.354], [7.611, 6.635, 20.218], [3.498, 9.499, 19.466], [2.322, 9.068, 23.447], [0.572, 6.404, 22.352], [5.4, 7.751, 16.062], [2.072, 1.507, 18.16], [2.327, 7.815, 21.862], [7.56, 2.528, 23.827], [4.075, 7.777, 23.82], [9.319, 5.294, 22.072], [0.653, 10.45, 17.83], [4.068, 1.157, 22.347], [0.732, 5.333, 18.327], [0.234, 6.967, 14.866], [2.65, 4.331, 18.773], [7.932, 3.466, 18.898], [0.576, 7.774, 23.818], [4.717, 0.554, 13.711], [2.32, 5.288, 22.062], [9.319, 9.073, 23.452], [4.007, 6.751, 20.066], [0.595, 6.617, 20.246], [0.569, 10.215, 23.877], [4.094, 5.666, 18.231], [3.899, 0.399, 17.869], [2.423, 9.653, 13.898], [2.316, 0.04, 22.058], [0.567, 1.156, 22.351], [2.317, 3.82, 23.454], [9.235, 8.518, 12.583], [5.821, 7.819, 21.862], [7.654, 4.783, 16.352], [5.799, 8.597, 19.603], [1.723, 5.447, 14.752], [5.933, 6.782, 17.983], [7.274, 8.424, 15.962], [0.082, 9.093, 14.365], [2.557, 1.334, 14.93], [9.056, 2.868, 16.541], [5.868, 0.77, 18.491], [9.499, 1.152, 18.1], [4.547, 1.381, 11.505], [4.064, 9.44, 11.873], [6.049, 1.952, 15.047], [0.143, 1.203, 15.321], [2.208, 6.796, 18.099], [8.766, 5.384, 14.035], [8.047, 9.074, 18.935], [4.033, 1.817, 20.041]]}, "structure_after_r2SCAN": {"cell_angstrom": [10.5, 10.5, 29.0], "elements": "O O O O O O Si O O O O Si O Si O O O O O O Si Si O O O Si O O Si Si O O Si O O O Si Si O O O Si O Si O Si O O O O O Si Si Si O O Si Si O Si O Si O Si O O O Si O O O Si O O O Hf O O O Hf Hf Hf O O O Hf Hf O O O O O O O O O O O Hf O O Hf O Hf O Hf O O Hf Hf O O Hf O O Hf Hf Hf O O O O O Hf Hf Hf O O O O O O Hf O O O Hf Hf O O Hf Hf O O O Pr Pr O O Pr Pr Ca O O Ca O Ca O O Ca O O", "tags": "100011010110110101000100011010111101001101001011100110001101101100100010121122221211212212122221111112212112212121122112222121111212211211122212111111111111111111", "positions_angstrom": [[0.049, 5.19, 12.799], [0.661, 9.747, 8.092], [6.392, 0.08, 5.827], [7.056, 6.276, 7.717], [10.326, 1.546, 12.578], [6.652, 4.373, 9.636], [3.548, 4.322, 8.339], [2.443, 1.73, 12.143], [1.014, 5.761, 5.469], [8.585, 0.026, 10.947], [1.102, 3.168, 14.238], [2.032, 4.522, 5.768], [3.83, 6.906, 11.501], [6.176, 9.221, 9.739], [0.21, 8.219, 5.974], [8.432, 1.973, 9.323], [8.786, 9.761, 6.817], [3.596, 5.354, 9.543], [6.623, 9.384, 8.241], [3.448, 2.837, 8.986], [7.683, 5.137, 8.648], [3.612, 8.33, 10.762], [4.848, 4.446, 7.369], [6.923, 8.059, 5.891], [3.56, 4.6, 5.116], [10.103, 6.646, 9.448], [4.912, 4.225, 11.54], [0.083, 6.417, 7.88], [1.613, 10.044, 9.374], [8.781, 2.547, 7.841], [7.196, 8.399, 10.663], [2.456, 4.817, 11.978], [3.808, 9.549, 13.476], [2.144, 8.684, 10.134], [0.452, 0.403, 5.714], [0.665, 3.302, 10.841], [10.4, 6.648, 6.27], [6.131, 1.59, 6.394], [0.74, 5.919, 10.329], [8.875, 3.199, 14.272], [1.228, 3.154, 5.319], [0.857, 4.793, 11.511], [7.602, 1.926, 6.954], [0.953, 1.858, 6.28], [9.743, 8.174, 9.957], [5.069, 4.354, 5.763], [8.728, 5.833, 9.654], [4.748, 8.5, 9.634], [6.846, 2.395, 11.372], [2.431, 1.623, 6.889], [10.278, 2.245, 7.334], [0.998, 1.818, 11.469], [7.585, 1.2, 10.47], [3.51, 1.493, 8.082], [5.62, 2.829, 5.442], [5.017, 1.381, 7.548], [10.19, 2.341, 14.032], [6.569, 4.082, 11.257], [8.871, 6.285, 5.784], [3.741, 5.317, 11.158], [0.893, 0.644, 10.306], [7.275, 6.494, 6.125], [7.33, 4.938, 12.294], [8.723, 8.865, 11.09], [2.263, 4.556, 7.38], [8.531, 4.134, 7.709], [6.164, 0.327, 10.217], [10.399, 9.663, 6.646], [6.222, 5.468, 5.37], [3.064, 0.186, 8.891], [4.489, 8.305, 14.21], [7.186, 9.444, 6.706], [0.219, 1.279, 20.268], [3.692, 10.246, 23.844], [4.436, 9.113, 17.142], [8.91, 7.695, 19.68], [8.928, 2.599, 21.843], [7.188, 7.806, 23.799], [7.194, 10.248, 23.847], [5.439, 3.847, 23.427], [5.607, 2.364, 19.557], [7.19, 1.188, 22.322], [9.495, 9.462, 16.557], [7.265, 1.125, 16.06], [3.689, 2.553, 23.794], [7.646, 9.974, 17.005], [3.694, 6.433, 22.321], [8.941, 0.069, 22.033], [3.93, 1.691, 16.352], [3.688, 4.996, 23.852], [3.709, 6.009, 16.206], [1.934, 2.593, 21.842], [0.194, 4.992, 23.857], [8.936, 7.847, 21.841], [5.443, 0.07, 22.03], [5.151, 4.204, 18.683], [0.163, 9.003, 19.159], [-0.099, 3.714, 19.504], [1.758, 2.62, 19.725], [8.958, 6.226, 18.282], [0.167, 4.522, 16.624], [5.443, 9.098, 23.419], [5.437, 2.596, 21.839], [1.89, 7.962, 19.716], [7.189, 4.997, 23.856], [8.966, 2.249, 19.728], [7.216, 1.36, 20.3], [0.184, 2.55, 23.797], [8.938, 3.847, 23.431], [7.042, 5.299, 18.137], [5.442, 5.317, 22.037], [1.872, 10.065, 16.586], [7.191, 6.436, 22.327], [7.217, 6.672, 20.182], [3.132, 9.473, 19.417], [1.944, 9.095, 23.42], [0.195, 6.43, 22.324], [5.06, 7.698, 16.03], [1.734, 1.439, 18.162], [1.95, 7.842, 21.835], [7.183, 2.554, 23.8], [3.698, 7.803, 23.792], [8.942, 5.32, 22.044], [0.292, 10.444, 17.766], [3.69, 1.184, 22.319], [0.362, 5.317, 18.358], [-0.05, 6.944, 14.902], [2.287, 4.294, 18.751], [7.588, 3.45, 18.823], [0.199, 7.801, 23.791], [4.491, 0.532, 13.745], [1.942, 5.315, 22.034], [8.942, 9.099, 23.424], [3.642, 6.739, 20.036], [0.215, 6.631, 20.224], [0.192, 10.242, 23.85], [3.716, 5.633, 18.22], [3.526, 0.341, 17.802], [2.214, 9.608, 13.758], [1.939, 0.067, 22.031], [0.19, 1.182, 22.324], [1.94, 3.846, 23.427], [9.142, 8.507, 12.563], [5.443, 7.845, 21.835], [7.273, 4.798, 16.318], [5.43, 8.547, 19.551], [1.481, 5.399, 14.885], [5.547, 6.751, 17.934], [6.888, 8.464, 15.987], [-0.07, 9.075, 14.387], [2.298, 1.269, 14.816], [8.722, 2.91, 16.483], [5.478, 0.697, 18.478], [9.173, 1.174, 18.038], [4.458, 1.385, 11.524], [4.008, 9.486, 11.831], [5.694, 2.033, 15.078], [-0.134, 1.136, 15.141], [1.842, 6.764, 18.086], [8.645, 5.492, 13.983], [7.677, 9.091, 18.89], [3.672, 1.816, 20.054]]}, "notes_on_the_results": {"known_limit": "Where our DFT code holds a lanthanide's 4f shell in the core, it uses pslibrary's PAW files with an added f projector. That projector was set by agreement with VASP, so a repeat in VASP isn't wholly independent. "}, "run_times": ["melt and quench of 2 cells with the learned potential PET-MAD, 64 runs (162 atoms): 2,072 to 5,404 s each on 4 vCPUs (AMD EPYC, Intel Xeon).", "r²SCAN relaxation in our DFT code, 126 runs (162 atoms): 146 to 1,388 s each on 16 vCPUs (AMD EPYC, Intel Xeon).", "HSE06 single point in our DFT code, 4 runs (162 atoms): 453 to 1,267 s each on 16 vCPUs (AMD EPYC, Intel Xeon)."]}